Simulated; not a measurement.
{"formula": "Ba2Zn2Bi2O", "space_group": "P6_3/mmc", "property": "dielectric response", "method": {"name": "r²SCAN perturbation theory for the field, and r²SCAN+rVV10 finite displacements for the vibrations, at 0 K", "program": "dft", "known_error": "In our tests against measurements, in r²SCAN, electronic permittivities were typically 5% off (81 crystals)."}, "notes": ["The remaining notes are on the crystal's structure and ground state.", "Without spin–orbit coupling, the gap in r²SCAN+rVV10 of a compound of Pb, Bi or Po can be far wider than the real one, as it is in PbTe and Bi₂Te₃."], "caution": "Some of these results are doubtful; see the notes after them.", "structure": {"cell": {"a": 4.666, "c": 20.284}, "sites": [["Ba", "2a", 0, 0, 0], ["Ba", "2b", 0, 0, 0.25], ["Zn", "4f", "1/3", "2/3", 0.1515], ["Bi", "4f", "1/3", "2/3", 0.6126], ["O", "2c", "1/3", "2/3", 0.25]], "relaxed_in": "r²SCAN+rVV10", "starting_structure": "a guess, made by putting other elements into another crystal's structure, and relaxing or resizing it with learned potentials"}, "values": {"static_permittivity": null, "electronic_permittivity": null, "ionic_permittivity": null, "refractive_index": null, "principal_refractive_indices": null, "birefringence": null, "reflectance_below_the_gap": null, "electronic_polarisability_Å3_per_formula_unit": null, "static_permittivity_tensor": null, "electronic_permittivity_tensor": null, "born_charges_e": null, "infrared_active_frequencies_cm-1": null, "permittivity_that_each_adds": null, "other_optical_frequencies_cm-1": null, "highest_polar_longitudinal_frequency_cm-1": null}, "ground_state": {"method": "r²SCAN+rVV10", "program": "dft", "energy_above_hull_meV_per_atom": 0, "magnetic_order": "none"}, "notes_on_the_results": {"notes": ["The numbers that follow are only as calculated, and are too unsure to count as results. In r²SCAN+rVV10 the gap is only 0.10 eV, just under our limit of 0.1 eV, below which the response to a field may not be converged.", "Electronic permittivity ε∞, with the ions held: 21.16 in the plane of a and b and 8.42 along c, with a mean of 16.91. Well below the gap and above the vibrations, the mean gives a refractive index of 4.112, and the birefringence is 1.699, with the lower index for a field along c. The least direct gap is only 0.10 eV in r²SCAN+rVV10, whose gaps are usually too narrow, and spin–orbit coupling is left out, so the electronic permittivity and the figures that follow from it may be far off.", "Born charges in e, as means over directions: Ba1 +2.42 (principal values +2.24, +2.24 and +2.79), Ba2 +2.99, Zn +2.27 (principal values +1.73, +2.54 and +2.54), Bi −3.15 (principal values −3.82, −3.82 and −1.81), O −3.65 (principal values −5.44, −2.75 and −2.75).", "Static permittivity, with the ions free and the cell held: 30.2 in the plane of a and b and 15.6 along c, with a mean of 25.3. Of the 8.43 that the ions add to the mean permittivity, 2.38 comes from the vibration at 88 cm⁻¹ (kinetic energy 63% Ba and 33% Bi), 2.04 from that at 150 cm⁻¹ (77% Zn and 17% Bi) and 1.66 from that at 96 cm⁻¹ (63% Ba and 37% Bi). The polar vibrations' mean frequency, weighted by what each adds and taken over inverse squares, is 117 cm⁻¹.", "Optical vibrations at Γ, without the longitudinal shift, run from 32 to 540 cm⁻¹, and number 39. The lowest optical vibration's kinetic energy is 47% Bi, 29% Ba and 22% Zn, and the highest one's 93% O. With the field that a long polar wave brings, the polar vibrations reach 539 cm⁻¹ at most, so the highest frequency is still the 540 of one that isn't polar.", "Spin–orbit coupling closes the gap in r²SCAN+rVV10, so these values, which leave it out, may be far off."]}, "run_times": {"this_property": ["r²SCAN+rVV10 finite-difference Γ-point phonons with their ground state (14 atoms, 128 k-points): 96 s on 16 vCPUs (AMD EPYC).", "r²SCAN DFPT permittivity and Born charges with their ground state (14 atoms, 128 k-points, 338-point k-mesh for the density and further k-points of its own for the field's response): 1.7 min on 16 vCPUs (AMD EPYC).", "Together these used 53 vCPU-minutes."]}}